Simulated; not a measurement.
{"formula": "Fr2SnAs2S6", "space_group": "P-3m1", "property": "relaxed structure and formation energy", "method": {"name": "r²SCAN+rVV10", "program": "dft", "known_error": "On compounds with a large volume per atom in our tests, it missed measured formation enthalpies by 0.06 eV per atom and volumes by 1.7% on average."}, "notes": ["A learned potential took the relaxation's first steps, and DFT finished it. No distortion of lower symmetry was looked for, except any that an order of spins or orbitals brings, so the crystal may be unstable against one.", "The values with spin–orbit coupling rest on a further run, with no atom moved. All the others leave it out.", "The hull is built from a list of measured and predicted phases of these elements, in the same method. Most of those were relaxed by a learned potential and then loosely by DFT, which in a few left the potential's cell as it was.", "Our list of phases has no other structure of this formula, so none was compared.", "Nearly all the compounds of Fr from which the hull is built are copies of like elements' compounds, so a missing competing phase is likelier than usual.", "Francium has no stable isotope, so this crystal is radioactive."], "caution": "Some of these results are doubtful; see the notes after them.", "values": {"formation_energy_eV_per_atom": -0.746, "energy_above_hull_meV_per_atom": 0, "band_gap_eV": 0.6, "gap_is_direct": true, "least_direct_gap_eV": 0.6, "density_g_per_cm3": 4.72, "volume_Å3_per_atom": 28.99, "magnetic_order": "none", "formation_energy_with_spin_orbit_eV_per_atom": -0.745, "band_gap_with_spin_orbit_eV": 0.61, "least_direct_gap_with_spin_orbit_eV": 0.61, "dimensions_of_bonding": 3, "is_polar": false, "nearest_neighbours_Å": {"As–S": 2.25, "Sn–S": 2.58, "Fr–As": 3.68}, "neighbours": {"Fr": "1 As at 3.68 Å and 9 S (6 at 3.70 and 3 at 3.72 Å) [1 more As at 4.30 Å]", "Sn": "6 S at 2.58 Å [SnS₆ octahedron, angles 83 to 97°]", "As": "3 S at 2.25 Å and 1 Fr at 3.68 Å", "S": "1 As at 2.25 Å, 1 Sn at 2.58 Å (As–S–Sn 110°) and 3 Fr (2 at 3.70 and 1 at 3.72 Å)"}, "lowest_mixture_of_other_formulas": [{"formula": "FrAsS2", "space_group": "P2_1/c", "share_of_atoms": 0.727, "formation_energy_eV_per_atom": -0.779, "structure_is_by_analogy": true}, {"formula": "SnS2", "space_group": "P-3m1", "share_of_atoms": 0.273, "formation_energy_eV_per_atom": -0.521, "structure_is_from": "the Materials Project"}], "energy_above_that_mixture_meV_per_atom": -37}, "structure": {"cell": {"a": 6.795, "c": 7.975}, "sites": [["Fr", "2d", "1/3", "2/3", 0.3933], ["Sn", "1a", 0, 0, 0], ["As", "2d", "1/3", "2/3", 0.932], ["S", "6i", 0.1677, 0.8323, 0.7912]], "relaxed_in": "r²SCAN+rVV10", "before_relaxation": {"source": "a guess, made by putting other elements into another crystal's structure, with its cell estimated from like compounds, by learned potentials and a fit to DFT's volumes", "space_group": "P-3m1", "cell": {"a": 6.869, "c": 8.061}, "sites": [["Fr", "2d", "1/3", "2/3", 0.3878], ["Sn", "1a", 0, 0, 0], ["As", "2d", "1/3", "2/3", 0.9331], ["S", "6i", 0.1676, 0.8324, 0.7909]]}}, "notes_on_the_results": {"notes": ["With a gap as narrow as this crystal's, r²SCAN+rVV10 can put the wrong valley lowest, as it does in Ge.", "Through its 6 S, Sn shares corners with 6 As. Through its 3 S, As shares corners with 3 Sn. That count leaves out Fr.", "The formation energy is relative to bcc Fr (a calculated form, as the solid has never been made), grey Sn, grey As and orthorhombic S₈.", "The relaxed crystal is itself among the listed phases, one built by analogy with a form of Cs₂SnAs₂S₆.", "No moments survive from a start with parallel spins.", "The band gap is direct, at Γ.", "At its size, the gap in r²SCAN+rVV10 is typically 20 to 40% too narrow, by our tests, and can be under half the real one."]}, "run_times": {"relaxation_and_ground_state": ["The learned potential PET-MAD, first guess at the structure, which DFT may not use (11 atoms): 22 s on 4 vCPUs (AMD EPYC).", "r²SCAN+rVV10 single point, 3 runs (11 atoms): from 26 s (4×4×4 k-mesh) to 73 s (36 k-points, spin-polarised) on 4 vCPUs (Intel Xeon), summing to 2.5 min.", "r²SCAN+rVV10 relaxation (11 atoms, 72 k-points, 7 steps): 44 s on 16 vCPUs (Intel Xeon).", "r²SCAN+rVV10 single point with band energies (11 atoms, 100 k-points, bands at 78 k-points): 23 s on 16 vCPUs (Intel Xeon).", "r²SCAN+rVV10 single point with band energies (11 atoms, 100 k-points, bands at 14 k-points): 30 s on 4 vCPUs (Intel Xeon).", "r²SCAN+rVV10+SOC single point with band energies (11 atoms, 4×4×4 k-mesh, bands at 10 k-points): 26 s on 16 vCPUs (AMD EPYC).", "Together these used 38 vCPU-minutes."]}}